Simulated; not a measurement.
{"formula": "Ba2Ni3F10", "space_group": "C2/m", "property": "magnetic ordering temperature, exchange couplings and magnons", "method": {"name": "r²SCAN+U (U = 2.4 eV on Ni) fit to collinear orders' energies, with a classical Monte Carlo", "program": "The DFT code and UppASD 6.0.2", "known_error": "On oxides and fluorides with a U it was mostly too low, and came within a quarter of the measured ordering temperature for 7 of 9 in our first test but only 1 of 11 in a second, where it gave 0.1 to 2 times the measured one, and it was far too high for a ferromagnetic iodide."}, "notes": ["The couplings are from the energies of collinear orders, with the relaxed crystal held. 23 runs were made, in cells of up to 60 atoms. The k-meshes have 16 to 24 points.", "The magnons are from linear spin-wave theory without anisotropy.", "The Curie–Weiss temperature is much rougher than an ordering temperature, and can have the wrong sign where couplings compete.", "A coupling's neighbours are the number of such pairs that an atom of its first site has, on average.", "With the same couplings, quantum spins S would have mean-field and Curie–Weiss temperatures (S + 1)/S times as large as these classical ones.", "With a U the couplings and magnons may still be too strong. Classical spins order too low, which can hide that in the temperature.", "An element's sites are numbered as they come in the structure.", "The remaining notes are on the crystal's structure and ground state.", "In our tests on five chlorides and bromides, the gap in r²SCAN with a U was up to 1.5 eV too narrow. We have tested no fluoride, whose gap may be several eV too narrow.", "r²SCAN+U can choose the wrong magnetic order, or give one to a crystal that really has none."], "values": {"neel_temperature_K": 42, "mean_field_temperature_K": 104, "curie_weiss_temperature_K": -76, "model_keeps_the_order": true, "magnon_bandwidth_meV": 34, "fastest_magnon_speed_km_per_s": 5.2, "slowest_magnon_speed_km_per_s": 3.3, "mean_spins_with_what_they_induce_μB": {"Ni1": 2.0, "Ni2": 2.0, "Ni3": 2.0}, "chief_couplings": [{"pair": "Ni1–Ni1", "distance_Å": 2.93, "neighbours": 1, "spins": "parallel", "J_meV": 2.0}, {"pair": "Ni1–Ni1", "distance_Å": 3.02, "neighbours": 1, "spins": "parallel", "J_meV": 0.35}, {"pair": "Ni1–Ni1", "distance_Å": 5.95, "neighbours": 2, "spins": "parallel", "J_meV": -0.31}, {"pair": "Ni3–Ni3", "distance_Å": 3.04, "neighbours": 1, "spins": "opposed", "J_meV": 0.28}, {"pair": "Ni1–Ni2", "distance_Å": 3.58, "neighbours": 2, "spins": "opposed", "J_meV": -2.0}, {"pair": "Ni1–Ni3", "distance_Å": 3.66, "neighbours": 2, "spins": "opposed", "J_meV": -2.4}, {"pair": "Ni1–Ni3", "distance_Å": 5.12, "neighbours": 2, "spins": "parallel", "J_meV": -0.15}, {"pair": "Ni1–Ni3", "distance_Å": 5.56, "neighbours": 2, "spins": "opposed", "J_meV": 0.1}, {"pair": "Ni2–Ni3", "distance_Å": 4.06, "neighbours": 1, "spins": "opposed", "J_meV": -10.2}, {"pair": "Ni2–Ni3", "distance_Å": 4.78, "neighbours": 1, "spins": "parallel", "J_meV": -0.1}, {"pair": "Ni2–Ni3", "distance_Å": 5.72, "neighbours": 2, "spins": "parallel", "J_meV": -0.17}, {"pair": "Ni2–Ni2", "distance_Å": 4.1, "neighbours": 2, "spins": "opposed", "J_meV": -11.0}]}, "structure": {"cell": {"a": 18.574, "b": 5.948, "c": 7.811, "beta": 111.76}, "sites": [["Ba", "4i", 0.1146, 0, 0.7213], ["Ba", "4i", 0.2181, 0, 0.3145], ["Ni", "4g", 0, 0.2465, 0], ["Ni", "4i", 0.3225, 0, 0.9811], ["Ni", "4i", 0.4258, 0, 0.5398], ["F", "4e", 0.25, 0.25, 0], ["F", "4h", 0, 0.2729, 0.5], ["F", "4i", 0.0171, 0, 0.1839], ["F", "4i", 0.2631, 0, 0.7155], ["F", "4i", 0.3669, 0, 0.2565], ["F", "4i", 0.4798, 0, 0.8155], ["F", "8j", 0.1119, 0.2408, 0.0293], ["F", "8j", 0.1492, 0.2609, 0.4741]], "relaxed_in": "r²SCAN+U (U = 2.4 eV on Ni)", "starting_structure": "a measured one from the Crystallography Open Database"}, "ground_state": {"method": "r²SCAN+U", "program": "dft", "energy_above_hull_meV_per_atom": 0, "magnetic_order": "antiferromagnetic"}, "notes_on_the_results": {"notes": ["They are fitted to E = −Σ J e·e over pairs of unit vectors, so a positive J favours parallel spins. There are 16 couplings, out to 5.9 Å, which take in those of longer bonds. Of the couplings, 4 are too small to tell from none, and taken as none. The fit misses the energies by 0.04 meV per spin, where those energies span 20 meV per spin.", "All of one atom's couplings add up to: Ni1 +10.1, Ni2 +35.8, Ni3 +13.7 meV. In such a sum each counts as positive where it favours this order. In the model, parallel spins lie 20 meV per spin above this order, with the structure held.", "In the model this order is stable against every small turn, so no spiral, canting or other order lies lower."]}, "run_times": {"this_property": ["r²SCAN+U single point, 23 runs (spin-polarised): from 13 s (30 atoms, 24 k-points) to 98 s (60 atoms, 18 k-points) on 16 vCPUs (AMD EPYC), summing to 13 min.", "UppASD, classical Heisenberg Monte Carlo temperature scan with the model's ground state and spin waves (12 spins and 62 couplings per cell, supercells of some thousands of spins): 21 s on 16 vCPUs (AMD EPYC).", "Together these used 3.5 vCPU-hours."]}}